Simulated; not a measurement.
{"formula": "AlRhNpO6", "space_group": "P4_2nm", "property": "orbital make-up of the electronic states", "method": {"name": "r²SCAN+U (U = 1 eV on Np), with Löwdin's projections of the states", "program": "dft", "known_error": "We haven't tested it with a U on an f shell, and without a U another choice of orbitals often changes a share by 10 to 60% of itself, and typically moves a centre by 0.1 eV, or by 0.3 for an early metal's d and 0.7 for a metal's p."}, "notes": ["The DFT code projects the states on free atoms' orbitals, made orthogonal by Löwdin's method, and our own script averages over energy, so counts and shares are approximate.", "A shell's centre is the mean energy of the middle 80% of its filled states, over all its element's atoms, and its marks are the means around their 10% and 90% points. Its count includes its share of the bonds, so a formally empty shell has one too.", "What a shell has below the lowest energy that is counted, as in the 2s bands of N, O and F, is left out, so its count can be short.", "Energies are from the valence-band top, and states are counted down to −12 eV. A shell may have gaps between its marks, so its centre is a mean and needn't be a level. Weight in a distant band can pull a mark far out, and the centre too.", "The U lowers the filled states of the shell that it acts on and raises the empty ones, so these figures depend on its size.", "In reality the 5f states of Np are much changed by spin–orbit coupling and by correlation, which are left out, so their figures are only a rough guide.", "The shares of the highest filled and the lowest empty state are means over any states that are degenerate with them. Those within 0.3 eV can differ, since a flatter band nearby can outweigh that state.", "The rest of the states lies in shells that aren't named, such as most elements' outer s, or in no orbital, as between the atoms. Most metals' empty p shells aren't projected on, so their neighbours' counts and shares take in part of that weight.", "The d shell of Np is wide enough to take in part of the neighbours' states, so its weight in the filled states can be too high.", "The remaining notes are on the crystal's structure and ground state.", "The ground state's moments on neptunium are the spins alone, without the orbital moments that spin–orbit coupling brings. The real moments on neptunium, and their order, may be quite different, or they may vanish.", "r²SCAN+U can choose the wrong magnetic order, or give one to a crystal that really has none."], "caution": "The crystal's structure or ground state is in some doubt; see the notes after the results.", "values": {"filled_shells": {"Al 3p": {"electrons_per_atom": 0.6, "centre_eV": -5.22, "lower_mark_eV": -6.5, "upper_mark_eV": -2.2}, "Rh 4d": {"electrons_per_atom": 7.2, "centre_eV": -2.46, "lower_mark_eV": -6.0, "upper_mark_eV": -0.3}, "Np 6d": {"electrons_per_atom": 1.6, "centre_eV": -4.92, "lower_mark_eV": -6.8, "upper_mark_eV": -2.2}, "Np 5f": {"electrons_per_atom": 3.6, "centre_eV": -2.41, "lower_mark_eV": -4.8, "upper_mark_eV": -0.8}, "O 2p": {"electrons_per_atom": 4.7, "centre_eV": -3.87, "lower_mark_eV": -6.3, "upper_mark_eV": -1.6}}, "shares_within_0.3_eV_of_the_valence_band_top_percent": {"Rh 4d": 58, "O 2p": 33, "Np 5f": 7, "Np 6d": 1, "the rest": 1}, "shares_within_0.3_eV_of_the_conduction_band_bottom_percent": {"Np 5f": 76, "Rh 4d": 15, "O 2p": 6, "Np 6d": 1, "the rest": 3}, "shares_of_the_highest_filled_state_percent": {"Rh 4d": 54, "O 2p": 43, "Np 6d": 1, "Np 5f": 1, "the rest": 1}, "shares_of_the_lowest_empty_state_percent": {"Np 5f": 73, "Rh 4d": 21, "O 2p": 2, "the rest": 3}}, "structure": {"cell": {"a": 4.672, "c": 9.162}, "sites": [["Al", "2a", 0, 0, 0], ["Rh", "2a", 0, 0, 0.3336], ["Np", "2a", 0, 0, 0.6641], ["O", "4c", 0.1837, 0.1837, 0.158], ["O", "4c", 0.1932, 0.1932, 0.8424], ["O", "4c", 0.2084, 0.2084, 0.4967]], "relaxed_in": "r²SCAN+U (U = 1 eV on Np)", "starting_structure": "a calculated one from the Alexandria database"}, "ground_state": {"method": "r²SCAN+U", "program": "dft", "energy_above_hull_meV_per_atom": 69, "magnetic_order": "antiferromagnetic"}, "notes_on_the_results": {"notes": ["The remaining notes are on the crystal's structure and ground state.", "The electrons with a U may settle in several states, and this is the lowest that a search found in this cell."]}, "run_times": {"this_property": ["r²SCAN+U single point with density of states (36 atoms, 54 k-points, 432-point k-mesh for the density of states, spin-polarised): 6.7 min on 16 vCPUs (Intel Xeon)."]}}